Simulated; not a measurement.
{"formula": "Al2SnOBr6", "space_group": "P2_1/c", "property": "relaxed structure and formation energy", "method": {"name": "r²SCAN+rVV10", "program": "dft", "known_error": "On crystals of molecules or chains in our tests, it missed measured formation enthalpies by 0.07 eV per atom and volumes by 3% on average. Its competing phases and elements may have used any of our builds. Put on one zero, their energies agreed within 0.13 meV per atom in nine of ten, but about one magnetic run in fifty ended in another state."}, "notes": ["A learned potential took the relaxation's first steps, and DFT finished it. No distortion of lower symmetry was looked for, except any that an order of spins or orbitals brings, so the crystal may be unstable against one.", "The values with spin–orbit coupling rest on a further run, with no atom moved. All the others leave it out.", "The hull is built from a list of measured and predicted phases of these elements, in the same method. Most of those were relaxed by a learned potential and then loosely by DFT, which in a few left the potential's cell as it was.", "A label such as Al1 counts that element's sites, in the structure's order.", "Our list of phases has no other structure of this formula, so none was compared.", "The gap of a halide in r²SCAN+rVV10 is typically 25 to 35% too narrow, by our tests.", "With spin–orbit coupling a gap in r²SCAN+rVV10 is usually too narrow, so it needn't be nearer the real one than the gap without."], "caution": "Some of these results are doubtful; see the notes after them.", "values": {"formation_energy_eV_per_atom": -1.481, "energy_above_hull_meV_per_atom": 1, "cohesive_energy_eV_per_atom": 3.75, "band_gap_eV": 3.93, "gap_is_direct": false, "least_direct_gap_eV": 3.97, "density_g_per_cm3": 3.71, "volume_Å3_per_atom": 29.92, "magnetic_order": "none", "formation_energy_with_spin_orbit_eV_per_atom": -1.475, "band_gap_with_spin_orbit_eV": 3.8, "least_direct_gap_with_spin_orbit_eV": 3.82, "dimensions_of_bonding": 1, "is_polar": false, "nearest_neighbours_Å": {"Al–O": 1.76, "Al–Br": 2.27, "Sn–Br": 2.76}, "neighbours": {"Al1": "2 O at 1.80 Å (85° apart) and 2 Br at 2.27 and 2.29 Å [AlO₂Br₂, with angles of 85 to 120°]", "Al2": "1 O at 1.76 Å and 3 Br (1 at 2.27, 1 at 2.28 and 1 at 2.34 Å) [AlOBr₃ tetrahedron, angles 105 to 117°]", "Sn": "6 Br at 2.76 to 3.47 Å [1 more Br at 3.75 Å]", "O": "3 Al (1 at 1.76 and 2 at 1.80 Å)", "Br1": "2 Sn at 2.76 and 2.80 Å (97° apart)", "Br2, Br4 and Br6": "1 Al at 2.27 to 2.29 Å and 1 Sn at 3.28 to 3.47 Å (Al–Br–Sn 87 to 113°)", "Br3": "1 Al at 2.27 Å", "Br5": "1 Al at 2.34 Å and 1 Sn at 2.94 Å (Al–Br–Sn 94°)"}, "shortest_distances_of_other_pairs_Å": {"Al–Al": 2.65, "Al–Sn": 3.9}, "lowest_mixture_of_other_formulas": [{"formula": "Al2SnBr8", "space_group": "Pc", "share_of_atoms": 0.733, "formation_energy_eV_per_atom": -1.141, "structure_is_by_analogy": true}, {"formula": "Al2O3", "space_group": "R-3c", "share_of_atoms": 0.167, "formation_energy_eV_per_atom": -3.369, "structure_is_from": "the Materials Project"}, {"formula": "SnBr2", "space_group": "Pnma", "share_of_atoms": 0.1, "formation_energy_eV_per_atom": -0.832, "structure_is_from": "the Materials Project"}], "energy_above_that_mixture_meV_per_atom": 1}, "structure": {"cell": {"a": 9.685, "b": 12.729, "c": 13.021, "beta": 131.79}, "sites": [["Al", "4e", 0.0486, 0.0106, 0.4265], ["Al", "4e", 0.3548, 0.6068, 0.2234], ["Sn", "4e", 0.2265, 0.5244, 0.7077], ["O", "4e", 0.138, 0.5529, 0.0838], ["Br", "4e", 0.0132, 0.1421, 0.0343], ["Br", "4e", 0.0653, 0.0955, 0.757], ["Br", "4e", 0.2538, 0.1297, 0.4665], ["Br", "4e", 0.297, 0.7201, 0.3258], ["Br", "4e", 0.4434, 0.5267, 0.6241], ["Br", "4e", 0.4859, 0.6753, 0.1435]], "relaxed_in": "r²SCAN+rVV10", "before_relaxation": {"source": "a guess, made by putting other elements into another crystal's structure, and relaxing or resizing it with learned potentials", "space_group": "P2_1/c", "cell": {"a": 9.886, "b": 13.237, "c": 13.295, "beta": 131.62}, "sites": [["Al", "4e", 0.0418, 0.0106, 0.4241], ["Al", "4e", 0.3564, 0.6, 0.2137], ["Sn", "4e", 0.2189, 0.5209, 0.7051], ["O", "4e", 0.141, 0.5472, 0.0834], ["Br", "4e", 0.02, 0.1369, 0.0329], ["Br", "4e", 0.0605, 0.0957, 0.7502], ["Br", "4e", 0.2205, 0.1327, 0.4459], ["Br", "4e", 0.3238, 0.7194, 0.3193], ["Br", "4e", 0.4435, 0.5278, 0.6349], ["Br", "4e", 0.4755, 0.6569, 0.1236]]}}, "notes_on_the_results": {"notes": ["Through its 2 O and 2 Br, Al1 shares an edge with 1 Al, and corners with 2 Al (Al–O–Al 130 to 134°) and 1 Sn. Through its 1 O and 3 Br, Al2 shares an edge with 1 Sn, and corners with 2 Al (Al–O–Al 130 to 134°) and 1 Sn. Through its 6 Br, Sn shares edges with 1 Al and 1 Sn, and corners with 2 Al.", "The strongest bonds, judged by their lengths, form chains, and the shortest contact between those is Sn–Br at 3.28 Å.", "The formation energy is relative to fcc Al, grey Sn, O₂ molecules and solid Br₂.", "The relaxed crystal is itself among the listed phases, one built by analogy with a form of Al₂SnOCl₆.", "No moments survive from a start with parallel spins.", "The band gap is indirect, from a point near k = (0.25, 0, −0.08) to the zone-boundary point k = (0.5, 0.5, −0.5). The least direct gap lies at a point near k = (0.4, 0.39, −0.58). Here k is in the reciprocal axes of the conventional cell.", "Its band edges weren't searched for again with spin–orbit coupling, so its gap with that may be too wide."]}, "run_times": {"relaxation_and_ground_state": ["The learned potential PET-MAD, first guess at the structure, which DFT may not use (40 atoms): 21 s on 4 vCPUs (AMD EPYC).", "r²SCAN+rVV10 single point, 2 runs (40 atoms): 8 s (6 k-points) and 32 s (8 k-points, spin-polarised) on 16 vCPUs (Intel Xeon).", "r²SCAN+rVV10 relaxation, 2 runs (40 atoms): 30 s (36 k-points, 2 steps) and 37 s (8 k-points, 10 steps) on 16 vCPUs (Intel Xeon).", "r²SCAN+rVV10 single point with band energies, 3 runs (40 atoms, 8 k-points): from 37 s (bands at 57 k-points) to 79 s (bands at 44 k-points) on 16 vCPUs (Intel Xeon), summing to 2.6 min.", "r²SCAN+rVV10+SOC single point with band energies (40 atoms, 6 k-points, bands at 15 k-points): 60 s on 16 vCPUs (Intel Xeon).", "Together these used 87 vCPU-minutes."]}}